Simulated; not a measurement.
{"formula": "SrZnOSe", "space_group": "Cmc2_1", "property": "spin–orbit splittings at the band edges", "method": {"name": "r²SCAN with spin–orbit coupling", "program": "dft", "known_error": "In our tests on 11 semiconductors with no atom heavier than tellurium, r²SCAN's split-off energies were typically 5% under the measured ones (in Carrier and Wei, arXiv:cond-mat/0403409), while its gaps are usually too narrow, and its spin splittings have had only one test against measurement (Sakano et al., arXiv:1205.3005)."}, "notes": ["The bands, and so the gap, were made self-consistent with spin–orbit coupling, with no atom moved.", "The remaining notes are on the crystal's structure and ground state.", "The gap in r²SCAN is typically 20 to 30% too narrow, by our tests."], "caution": "The crystal's structure or ground state is in some doubt; see the notes after the results.", "structure": {"cell": {"a": 4.055, "b": 13.526, "c": 6.13}, "sites": [["Sr", "4a", 0, 0.1484, 0], ["Zn", "4a", 0, 0.4393, 0.0967], ["O", "4a", 0, 0.4432, 0.4184], ["Se", "4a", 0, 0.1629, 0.4999]], "relaxed_in": "r²SCAN", "starting_structure": "a calculated one from the Open Quantum Materials Database"}, "values": {"r²SCAN_gap_without_the_coupling_eV": 2.63, "r²SCAN_gap_with_the_coupling_eV": 2.58, "valence_top_at": "Γ", "conduction_bottom_at": "Γ", "valence_split_off_energy_eV": 0.26, "valence_spin_splitting_meV": 0, "valence_spin_splitting_coefficient_α_eV_Å": 0.12, "conduction_spin_splitting_meV": 0, "conduction_spin_splitting_coefficient_α_eV_Å": 0.07}, "ground_state": {"method": "r²SCAN", "program": "dft", "energy_above_hull_meV_per_atom": 21, "magnetic_order": "none"}, "notes_on_the_results": {"notes": ["Without the coupling, the valence edge at Γ has three levels within 243 meV. With it, the second pair of levels there lies 138 meV lower than the first, and the third 381 meV lower. That fits one threefold level which the crystal field has split, with a split-off energy of 258 meV, though the levels' orbitals weren't examined.", "Without the coupling, the conduction edge isn't a threefold level that lies clear of the other bands, so it gets no split-off energy.", "Spins at the valence edge: the band's two branches lie within 1 meV of each other. Near Γ they part by 2αk, with a linear coefficient α of 0.12 eV Å along [1 0 0], under 0.05 along [0 1 0], and next to nothing at right angles to both. The spins keep mostly to one axis, along [0 1 0]. Their component along it makes up 90% of their squared length, with each direction of k weighted by its splitting squared. Rashba's pattern makes up 80% of the spins' squared length, with the same weights.", "Spins at the conduction edge: the band's two branches lie within 1 meV of each other. Near Γ they part by 2αk, with a linear coefficient α of 0.07 eV Å along [1 0 0], 0.05 along [0 1 0], and next to nothing at right angles to both. The spins circle round the point at right angles to k, in Rashba's pattern. Their component along any one axis makes up at most 64% of their squared length, with each direction of k weighted by its splitting squared. Rashba's pattern makes up 98% of the spins' squared length, with the same weights.", "The remaining notes are on the crystal's structure and ground state.", "Another structure of this formula, one from OQMD in space group P6_3mc, lies 21 meV per atom below the crystal."]}, "run_times": {"this_property": ["r²SCAN+SOC single point with band energies (8 atoms, 72 k-points, with a search for the band edges over many further k-points): 25 s on 16 vCPUs (AMD EPYC)."]}}